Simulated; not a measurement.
{"formula": "CoBr2", "space_group": "P-3m1", "property": "an insulator's band gap by Slater's half-occupation idea, a semilocal stand-in for GW", "method": {"name": "the DFT-1/2 method, starting from the crystal as relaxed in r²SCAN+U+rVV10 (U = 2.3 eV on Co)", "program": "VASP 6.6.1; Quantum ESPRESSO 7.5 for the free atoms' tabulated potentials", "run_in": "PBEsol-1/2", "in_general": "Ferreira, Marques and Teles's method (2008) adds to PBEsol the change in an atom's potential on losing half an electron, cut off to give the widest gap. It is self-consistent, without spin–orbit coupling. Against Tran and Blaha's measured gaps (2017), ours average 0.3 eV too wide for 32 semiconductors (at worst 1.0), and too narrow for five wide-gap oxides (0.5), seven wide-gap halides (1.0), and copper(I) oxide and halides (0.9). Quantum ESPRESSO's atomic code gives that change in the potential, and VASP the levels. Our own scripts trim the change, add it to the PAW data, choose the shells and radii, and find the band edges.", "caveats": ["The method is poor for magnets. In our tests the gaps of Fe₂O₃, MnO and NiO lay 0.6, 1.6 and 3.3 eV under the measured ones, Cr₂O₃'s wasn't widened, and CoO's and EuO's stayed closed. Both spins have the same correction here, but Doumont, Tran and Blaha (2019) did little better on the first five with one that depends on the spin. It can also err the other way: ferromagnetic GdN got a least direct gap of 1.9 eV, for a measured optical gap of 0.9 (Trodahl et al., 2007).", "Its base functional and its rule for d shells were kept here partly because the alternatives overshot measured gaps further, and this crystal may have been among those compared."]}, "notes": ["The method is poor for magnets. In our tests the gaps of Fe₂O₃, MnO and NiO lay 0.6, 1.6 and 3.3 eV under the measured ones, Cr₂O₃'s wasn't widened, and CoO's and EuO's stayed closed. Both spins have the same correction here, but Doumont, Tran and Blaha (2019) did little better on the first five with one that depends on the spin. It can also err the other way: ferromagnetic GdN got a least direct gap of 1.9 eV, for a measured optical gap of 0.9 (Trodahl et al., 2007)."], "caution": "Some of these results are doubtful; see the notes after them.", "structure": {"cell": {"a": 3.745, "c": 6.101}, "sites": [["Co", "1a", 0, 0, 0], ["Br", "2d", "1/3", "2/3", 0.2356]], "relaxed_in": "r²SCAN+U+rVV10 (U = 2.3 eV on Co)", "starting_structure": "a calculated one from the Materials Project"}, "values": {"band_gap_in_PBEsol-1/2_in_eV": 0.35, "excess_of_the_least_direct_gap_over_the_band_gap_in_PBEsol-1/2_in_eV": 0.03}, "notes_on_the_results": {"notes": ["Band gap in PBEsol-1/2, by VASP, on the structure and in the magnetic order that r²SCAN+U+rVV10 gave: 0.35 eV, indirect. The least direct gap is 0.38 eV. That is in the zone of the magnetic cell, which is twice as large as the crystal's primitive cell and folds its bands. It began from free atoms with the ground state's moments, so a shell that has a choice of orbitals may have filled others than the ground state's.", "In plain PBEsol, the valence top's projection on the atoms' orbitals is 93% Co d. Br 4p held at least a quarter of the top at a later stage, once another shell had been corrected. Half an electron was taken from each of Co 3d and Br 4p.", "The radii were scanned on a coarser k-mesh, where plain PBEsol gives a gap of 0.13 eV. Each shell was scanned with the other kept shells corrected. With Co 3d's potential cut off at 0.52, 0.61 and 0.72 Å, the gap is 0.34, 0.35 and 0.34 eV, against 0.32 without it, so 0.61 Å was taken. With Br 4p's potential cut off at 1.56, 1.83 and 2.14 Å, the gap is 0.33, 0.35 and 0.33 eV, against 0.13 without it, so 1.83 Å was taken.", "With the correction, the projection is 96% Co d at the valence top, and 99% Co d at the conduction bottom. Both edges have much Co d in them. The correction lowers all of a shell's orbitals alike, so the method is unreliable for such a gap.", "Band gap in r²SCAN+U+rVV10 itself, by our DFT code in the ground state: 2.66 eV, direct.", "Moments within atomic spheres in PBEsol-1/2: Co 2.59 μB (r²SCAN+U+rVV10 has 2.66)."], "on_the_method": {"caveats": ["The least direct gap is 0.38 eV. That is in the zone of the magnetic cell, which is twice as large as the crystal's primitive cell and folds its bands. It began from free atoms with the ground state's moments, so a shell that has a choice of orbitals may have filled others than the ground state's.", "With the correction, the projection is 96% Co d at the valence top, and 99% Co d at the conduction bottom. Both edges have much Co d in them. The correction lowers all of a shell's orbitals alike, so the method is unreliable for such a gap."]}}, "run_times": {"this_calculation": ["VASP, PBEsol-1/2 ground state and band-edge search, with the coarser runs that choose the correction (6 atoms, 72 k-points, spin-polarised): 8.1 min on 16 vCPUs (AMD EPYC)."]}}